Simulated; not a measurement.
{"formula": "V2FeRu3", "space_group": "P4/mmm", "property": "Mössbauer parameters", "of": {"nucleus": "99Ru"}, "method": {"name": "r²SCAN", "program": "dft", "known_error": "In our tests its isomer shifts missed 11 measured ones by 0.06 mm/s on average, of a range of 1.9."}, "notes": ["The parameters are for atoms at rest. Velocities are for the γ ray of 89.4 keV. The coupling is eQVzz, for the excited level's tabulated quadrupole moment Q of +231 mb (Stone, IAEA, INDC(NDS)-0833, 2021). A site's number counts its element's sites in the structure's order.", "The hyperfine field rests on the calculated magnetic order, leaves out its orbital and dipolar parts, which can be as large, and isn't given as a value. In our tests on two oxides, with parallel spins, it was 0.9 and 2.9 times the measured one.", "The isomer shift is against Ru metal, from the density at the nucleus by a straight line that is fitted to the measured shifts of 11 sites. Four of those are complex ions, which we calculated in salts of our own choice. We haven't compared this nucleus's calculated couplings with measured ones.", "The gradients are those of the magnetic state, whose order, uneven filling of the orbitals or slight distortion can give a site a gradient or an asymmetry that the structure's symmetry forbids.", "The remaining notes are on the crystal's structure and ground state.", "r²SCAN puts the magnetic metals Cr, Fe and Co too low in energy beside many of their compounds, so one that has been made can seem unstable, most of all where that element is among its competing phases.", "r²SCAN can give a metal moments that are too large, or that the real one lacks, and can choose the wrong order."], "values": {"sites": {"Ru1": {"isomer_shift_mm_per_s": 0.05, "quadrupole_coupling_mm_per_s": -0.13, "Vzz_1e21_V_per_m2": -1.63, "asymmetry": 0, "Vzz_axis": "along c (towards a neighbouring Ru)", "contact_hyperfine_field_T": null}, "Ru2": {"isomer_shift_mm_per_s": -0.03, "quadrupole_coupling_mm_per_s": -0.12, "Vzz_1e21_V_per_m2": -1.57, "asymmetry": 0, "Vzz_axis": "along c", "contact_hyperfine_field_T": null}}, "mean_isomer_shift_mm_per_s": -0.01}, "structure": {"cell": {"a": 2.999, "c": 8.896}, "sites": [["V", "2g", 0, 0, 0.3263], ["Fe", "1a", 0, 0, 0], ["Ru", "1d", 0.5, 0.5, 0.5], ["Ru", "2h", 0.5, 0.5, 0.171]], "relaxed_in": "r²SCAN", "starting_structure": "a calculated one from the Alexandria database"}, "ground_state": {"method": "r²SCAN", "program": "dft", "energy_above_hull_meV_per_atom": 3, "magnetic_order": "ferrimagnetic"}, "notes_on_the_results": {"notes": ["At Ru1 the calculation gives a contact hyperfine field of +5.5 T, counted as positive along the crystal's net spin moment.", "At Ru2 the calculation gives a contact hyperfine field of −30.7 T, counted as positive along the crystal's net spin moment.", "By Löwdin's projections, Ru1's d orbitals hold 7.34 electrons, and dxy + dx²−y² − (dxz + dyz)/2 − dz² is +0.01, with z along the axis of Vzz; Ru2's d orbitals hold 7.42 electrons, and dxy + dx²−y² − (dxz + dyz)/2 − dz² is −0.01, with z along the axis of Vzz. These counts move charge from anions to cations, so they compare only between sites with like neighbours, and to about 0.03 electron. A positive imbalance makes Vzz more positive, but uneven p orbitals, which aren't counted, often outweigh it."]}, "run_times": {"this_property": ["r²SCAN single point with electric field gradients, 2 runs (6 atoms, spin-polarised): 38 s (2,250 k-points) and 61 s (4,800 k-points) on 16 vCPUs (AMD EPYC).", "r²SCAN single point (6 atoms, 1,152 k-points, spin-polarised): 72 s on 4 vCPUs (AMD EPYC).", "Together these used 31 vCPU-minutes."]}}